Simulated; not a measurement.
{"formula": "TiFe", "space_group": "Pm-3m", "property": "sound speeds, the Debye temperature, and rough estimates of the thermal conductivity", "method": {"name": "Christoffel's equation for sound, starting from the crystal as relaxed in vdW-DF3-opt2", "program": "VASP 6.6.1", "run_in": "vdW-DF3-opt2", "by_quantity": ["Debye temperature, longitudinal speed of sound, transverse speed of sound: vdW-DF3-opt2, from the elastic constants"], "in_general": "The elastic constants, from strained cells in the ground state's own method, give the speeds and the Debye temperature. Cahill's model gives the conductivity of a glass, and Slack's formula a rough one for the crystal, with no scattering calculated and the anharmonicity guessed from Poisson's ratio. In our test on 51 measured crystals, with r²SCAN's elastic constants, Slack's was typically off by a factor of 2.6, either way. The ground state's own program gives the stresses. Our own scripts fit the elastic constants to them, and apply the published formulas."}, "structure": {"cell": {"a": 2.929}, "sites": [["Ti", "1a", 0, 0, 0], ["Fe", "1b", 0.5, 0.5, 0.5]], "relaxed_in": "vdW-DF3-opt2", "starting_structure": "a measured one from the Crystallography Open Database"}, "values": {"longitudinal_sound_speed_of_a_polycrystal_in_km/s": 7.02, "shear_sound_speed_of_a_polycrystal_in_km/s": 3.82, "Debye_mean_of_the_sound_speeds_in_km/s": 4.22, "highest_sound_speed_in_any_direction_in_km/s": 7.68, "lowest_sound_speed_in_any_direction_in_km/s": 3.33, "acoustic_impedance_of_a_polycrystal_in_MRayl": 48.1, "Debye_temperature_from_the_elastic_constants_in_K": 540, "least_lattice_thermal_conductivity_at_300_K_by_Cahill's_model_in_W/(m_K)": 1.22, "lattice_thermal_conductivity_at_300_K_by_Slack's_formula_in_W/(m_K)": null}, "notes_on_the_results": {"notes": ["Sound, from the elastic constants by VASP's vdW-DF3-opt2: in a polycrystal 7.02 km/s lengthwise and 3.82 in shear, from a bulk modulus of 205 GPa, a shear modulus of 99.9 GPa and a density of 6.85 g/cm³. Its acoustic impedance is 48.1 MRayl.", "The three waves' speeds in km/s are 7.68, 3.33 and 3.33 along a. Over all directions they range from 3.33 to 7.68.", "Debye temperature: 540 K, from a mean speed of 4.22 km/s, which is over the single crystal's directions and weights the slowest waves most.", "Cahill's model gives 1.22 W/(m K) at 300 K for the conductivity that its lattice would have as a glass, which is roughly the least that it could have.", "In vdW-DF3-opt2 it is a metal, whose electrons carry and scatter heat, so Slack's estimate is left out."]}, "run_times": {"this_calculation": ["The learned potential PET-OMat, finite-difference Hessian to precondition DFT's relaxation, 2 runs (2 atoms): 1 s each on 4 vCPUs (AMD EPYC).", "VASP, vdW-DF3-opt2 relaxation in a fixed cell for the elastic constants, 2 runs (2 atoms, 28×28×28 k-mesh, 1 step): 4.9 to 5.7 min each on 16 vCPUs (AMD EPYC).", "Together these used 2.8 vCPU-hours."]}}